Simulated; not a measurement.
{"formula": "MgZn7O8", "space_group": "P3m1", "property": "point defect", "of": {"defect": "interstitial O"}, "method": {"name": "HSE06 supercell at one k-point, with the atoms held where r²SCAN left them after a search in PBEsol, and corrected for its size", "program": "VASP 6.6.1, with our DFT code for the band gap and the permittivities, and pydefect 0.10.1 for the correction", "known_error": "This sort of defect wasn't checked systematically, but donors' levels deeper than 0.1 eV were 0.3 eV from measured ones on average, and anion vacancies' 0.5 eV."}, "notes": ["Charges from +2 to −2 were calculated, in a supercell of 96 atoms whose images lie 10.4 Å apart. There, at one mean-value k-point, away from Γ, VASP relaxed 20 defect structures with PBEsol, and then, with r²SCAN, the best at each charge that the defect held. A relaxation stops, often at its first step in the second functional, once it is predicted to gain under 4 meV more in the first or 8 meV in the second, and that gain is counted. One that runs out of steps may have up to 50 meV left. The size correction (after Kumagai and Oba) uses a static permittivity of 8.2 to 9.1 by axis.", "Each charge's spin was chosen in PBEsol, at a k-point that splits degenerate levels, so a higher one may be the true one. Only its likeliest places were calculated, so a lower one may have been missed. Only the nearest neighbours are listed, so longer bonds may be left out.", "The remaining notes are on the crystal's structure and ground state.", "The gap of an oxide of Zn, Cd, In or tetravalent Sn in r²SCAN is often half the real one."], "caution": "Some of these results are doubtful; see the notes after them.", "values": {"host_band_gap_eV": 2.82, "stable_charges": [1, 0, -2], "transition_levels": [{"charges": "+1/0", "above_valence_band_eV": 0.25, "below_conduction_band_eV": 2.56}, {"charges": "0/-2", "above_valence_band_eV": 2.67, "below_conduction_band_eV": 0.15}]}, "structure": {"cell": {"a": 6.478, "c": 5.199}, "sites": [["Mg", "1a", 0, 0, 0], ["Zn", "1b", "1/3", "2/3", 0.4987], ["Zn", "3d", 0.5007, 0.4993, 0.998], ["Zn", "3d", 0.8332, 0.1668, 0.5005], ["O", "1a", 0, 0, 0.3792], ["O", "1b", "1/3", "2/3", 0.8799], ["O", "3d", 0.5001, 0.4999, 0.3796], ["O", "3d", 0.8342, 0.1658, 0.8809]], "relaxed_in": "r²SCAN", "starting_structure": "a calculated one from the Materials Project"}, "ground_state": {"method": "r²SCAN", "program": "our DFT code", "energy_above_hull_meV_per_atom": 12, "magnetic_order": "none"}, "notes_on_the_results": {"notes": ["VASP then ran HSE06 on five of the defect's structures and on the perfect cell, with the atoms held. Those are the states that were stable in r²SCAN or might become so, and the hybrid hasn't tested any other charge. The valence-band top is the perfect cell's highest level, moved by r²SCAN's step from its k-point to the true top, and the gap of 2.8 eV is HSE06's by our DFT code.", "As the Fermi level rises through the gap, the defect's charge goes from +1 to 0, then −2. (+1/0) lies 0.25 eV above the valence-band top and 2.56 eV below the conduction-band bottom. (0/−2) lies 2.67 eV above the valence-band top and 0.15 eV below the conduction-band bottom. It takes more than one electron at once (negative U), and there the charge −1 lies 0.41 eV higher.", "Counting from the valence-band top, the study from r²SCAN's energies, in the same gap, has (+1/0) at 0.79 eV; (0/−2) at 2.51 eV.", "At a charge of −2, it has 1 Mg at 1.99 Å and 5 Zn at 2.00 to 2.24 Å. At a charge of 0, it has 1 O at 1.49 Å, and one O atom has moved 0.8 Å away from it. At a charge of +1, with one unpaired electron and 68% of the atoms' spin on two O, it has 1 O at 1.43 Å, and one O atom has moved 0.8 Å away from it.", "At a charge of +1, HSE06 leaves a force of 3.3 eV/Å, net of any in the perfect cell, on an atom, so that state might gain up to some tenths of an eV by relaxing.", "That near the conduction-band bottom, and at so high a charge, (0/−2) may not lie in the gap at all, given the error of the correction for the cell's size.", "HSE06 often makes so wide a gap too narrow, by a few tenths of an eV or, in the widest, by over 2 eV, so levels may lie further from one edge or both than is given, and one just inside the true gap may be missed."]}, "run_times": {"this_property": ["Our DFT code, r²SCAN single point (16 atoms, 60 k-points): 10 s on 4 vCPUs (Intel Xeon 6975P-C).", "Our DFT code, HSE06 single point (16 atoms, 60 k-points): 25 s on 16 vCPUs (AMD EPYC).", "Our DFT code, r²SCAN single point with band energies (16 atoms, 150 k-points, bands at 4 k-points): 10 s on 4 vCPUs (AMD EPYC).", "Our DFT code, r²SCAN DFPT Γ-point phonons, permittivity and Born charges with their ground state (16 atoms, 150 k-points, further k-points of its own for the field's response): 1.8 min on 16 vCPUs (Intel Xeon).", "pydefect, finite-size charge corrections, 29 runs: 2 to 5 s each on 4 vCPUs, summing to 88 s.", "Its runs, timed or not, include those on the perfect crystal, and the semilocal search for the defect's structures."]}}